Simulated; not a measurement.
{"subject": "Diffusion of one O adatom on Ag(110)", "series": ["Adatoms on Ag(110), in which the adatom changes", "O adatoms on metals' fcc (110) faces, in which the substrate's metal changes"], "substrate": "The cell has Ag₈₄ and one adatom, in 11.53 × 12.23 Å at 90°, and is 24.1 Å high. It was cut from the fcc crystal (a = 4.077 Å in r²SCAN+rVV10), with close-packed rows along x, and its lowest 36 atoms are held. The clean slab was relaxed in each semilocal method, also from one random shake, which found nothing lower by over 0.02 eV. No other reconstruction was tried, whatever the real face does.", "method": {"r²SCAN+rVV10": "Plane-wave PAW in the DFT code, with a cutoff of 570 eV (the middle of a smooth one), 3 × 3 k-points centred on Γ, Gaussian smearing of 0.15 eV extrapolated to zero, and a dipole correction. Sites and saddles were run without spin, unless a test of each found a lower magnetic state. Each site and saddle is converged to 0.03 eV/Å on DFT's own forces, and each saddle's DFT curvature along its path is negative or nearly zero, unless a doubt says otherwise. Forces had an SCF tolerance of 1e-6 eV an atom, which is looser than the default. Each energy had the default, and the program's search for lower electronic states.", "PBEsol": "Converged in the same way at its own lattice constant (-0.6%), with a cutoff of 510 eV. Its points began at r²SCAN+rVV10's, and it had no search of its own for other sites or paths.", "RPBE": "Converged in the same way at its own lattice constant (+3.3%), with a cutoff of 510 eV. Its points began at r²SCAN+rVV10's, and it had no search of its own for other sites or paths.", "search": "The learned potential PET-MAD-S v1.6.0, corrected to this case's 12 r²SCAN+rVV10 points, proposed the structures. From 7 unlike places it found 2 sites and traced 4 paths between sites. Exchange with the surface's atoms isn't covered. Every energy here is DFT's, but which sites a saddle joins, and the stability of each point in other directions, rest on that corrected potential.", "left_out": "The energies have no zero-point or thermal part, and no spin–orbit coupling. The cell is neutral, and the surface has no defects but those named."}, "known_errors": ["Against 87 measured barriers on flat faces, mostly of metals, r²SCAN+rVV10's median error is 26% (0.08 eV), more often too high than too low, which misses our mark of 20%. Between cases that share an adatom or a substrate and differ by over 0.1 eV, it has the right order in 169 of 186 pairs, with a mean error of 47% of the mean difference. The measurements have errors too, and those of different laboratories sometimes differ severalfold. On the 67 that all three have, the median errors are 25% in r²SCAN+rVV10, 26% in PBEsol and 19% in RPBE.", "Against 26 measured adsorption energies of metal atoms, nearly all on metals, r²SCAN+rVV10's median error is 26% (0.53 eV; always guessing the measured median gives 15%), and it binds too strongly in 21. That misses our mark of 10%.", "A harder search from other starts, begun on another potential, was made for 24 random cases of this sort. It changed none of 31 barriers by over 0.03 eV, and 2 more had a value in only one of the searches. Rearranged structures are only met by chance, and it met one over 0.1 eV below the usual search's lowest in 1 of those cases. In one its lowest site was 1.6 eV (20%) higher.", "In 15 random cases on flat metals, two more layers with a finer k-mesh and more vacuum changed barriers by a mean of 0.01 eV (2% of their mean size) and at most 0.03 eV, and adsorption energies by a mean of 0.04 eV (1% or less of their mean size) and at most 0.14 eV. In 1 case the larger cell gave no barrier. In one more the two cells' lowest sites were unlike structures, 2.8 eV apart.", "In 11 random cases on flat metals, a wider cell changed barriers by a mean of 0.01 eV (3% of their mean size) and at most 0.07 eV, and adsorption energies by a mean of 0.04 eV (1% of their mean size) and at most 0.11 eV. In one more the two cells' lowest sites were unlike structures, 1.1 eV apart."], "meanings": "An adsorption energy is from the clean slab and the free atom, and is negative where the atom binds. A barrier for hopping is the highest saddle on the lowest route that was found from the adatom's lowest site to a copy of it, less that site's energy. A structure counts as rearranged, and not as a site, if an atom of the slab has left its place, or if the adatom lies over 2 Å below where it would touch the slab from above (by covalent radii).", "energies_eV": {"barrier for hopping, in the easiest direction": {"r²SCAN+rVV10": 0.145, "PBEsol": 0.093, "RPBE": 0.076}, "barrier for hopping, in any other direction": {"r²SCAN+rVV10": 0.653, "PBEsol": 0.457, "RPBE": 0.311}, "adsorption energy": {"r²SCAN+rVV10": -3.624, "PBEsol": -3.964, "RPBE": -3.096}}, "agreement_between_methods": ["The barrier for hopping spans 0.069 eV among these 3 methods, or 66% of their mean size.", "The adsorption energy spans 0.868 eV among these 3 methods, or 24% of their mean size.", "They agree on the sign of each energy that more than one of them gives."], "rates_per_second": {"about": "At 25, 100, 250 and 400 °C, for crossing one copy of that saddle from the site that its barrier counts from, by transition-state theory with no tunnelling or recrossing. Every method takes r²SCAN+rVV10's prefactors, which treat the adatom alone, on a held slab, as a quantum harmonic oscillator. The prefactors haven't been checked against measurements, and an error of 0.1 eV in a barrier changes a rate 49-fold at 25 °C and 5.6-fold at 400 °C.", "hopping, in the easiest direction": {"prefactor": "2.0e12, 2.1e12, 2.1e12, 2.1e12 (from vibrations of 4.6, 4.6 and 10.2 THz at the site, and 9.7 and 10.2 THz across the saddle)", "note": "The barrier is under 3 kT from 25 °C in RPBE, and from 100 °C in PBEsol, and from 400 °C in r²SCAN+rVV10. The motion is then no longer by separate hops, and the rate is only a scale.", "r²SCAN+rVV10": "7.2e9, 2.3e10, 8.5e10, 1.8e11", "PBEsol": "5.5e10, 1.2e11, 2.7e11, 4.3e11", "RPBE": "1.1e11, 2.0e11, 3.9e11, 5.8e11", "fastest_over_slowest": "15, 8.5, 4.6, 3.3"}, "hopping, in any other direction": {"prefactor": "1.1e12, 1.2e12, 1.2e12, 1.3e12 (from vibrations of 4.6, 4.6 and 10.2 THz at the site, and 11.8 and 13.7 THz across the saddle)", "r²SCAN+rVV10": "1.0e1, 1.8e3, 6.4e5, 1.7e7", "PBEsol": "2.1e4, 7.9e5, 4.9e7, 4.8e8", "RPBE": "6.1e6, 7.4e7, 1.3e9, 6.0e9", "fastest_over_slowest": "6.0e5, 4.2e4, 2.0e3, 3.6e2"}}, "routes_in_r²SCAN+rVV10": {"barrier for hopping, in the easiest direction": "The route runs along the close-packed rows. On the corrected potential the route has 2 moves, of 1.5 and 1.5 Å, and advances by (-2.9, 0.0) Å.", "barrier for hopping, in any other direction": "The route runs across the close-packed rows. On the corrected potential the route has 1 move, of 4.1 Å, and advances by (0.0, 4.1) Å."}, "sites_and_saddles_in_r²SCAN+rVV10": {"lowest site": {"place": "a hollow of the trough", "nearest_neighbours_A": "1 Ag at 2.22, 2 Ag at 2.38, 2 Ag at 2.39", "height_over_the_clean_slab's_outermost_atom_A": 0.59, "most_displaced_atom_of_the_slab": "Ag, by 0.31 Å", "adatom's_Bader_charge_e": -1.01, "adatom's_Hirshfeld_moment_muB": 0.0, "change_in_the_work_function_eV": 0.15, "atoms_around_the_adatom_A": "O 0.00 0.00 0.00; Ag 0.00 0.00 -2.22; Ag 1.44 1.82 -0.52; Ag -1.44 1.82 -0.53; Ag 1.44 -1.83 -0.52; Ag -1.44 -1.83 -0.53; Ag -2.94 0.00 -2.03; Ag 2.94 0.00 -2.03"}, "saddle of the hop in the easiest direction": {"energy_over_the_lowest_site_eV": 0.145, "place": "0.6 Å from a long bridge, in the trough", "nearest_neighbours_A": "2 Ag at 2.18, 1 Ag at 2.20", "height_over_the_clean_slab's_outermost_atom_A": 0.53, "most_displaced_atom_of_the_slab": "Ag, by 0.16 Å", "adatom's_Bader_charge_e": -0.98, "adatom's_Hirshfeld_moment_muB": 0.0, "change_in_the_work_function_eV": 0.16, "adatom's_rough_share_of_the_motion_along_the_path": 0.73, "atoms_around_the_adatom_A": "O 0.00 0.00 0.00; Ag -0.61 -2.04 -0.47; Ag -0.61 2.04 -0.47; Ag 0.93 0.00 -2.00; Ag -2.02 0.00 -1.87; Ag 2.32 2.01 -0.53; Ag 2.32 -2.01 -0.53; Ag -0.56 -2.05 -3.34; Ag -0.56 2.05 -3.34; Ag -3.49 -2.05 -0.52; Ag -3.49 2.05 -0.52"}, "saddle of the hop in another direction": {"energy_over_the_lowest_site_eV": 0.653, "place": "a short bridge, on a row", "nearest_neighbours_A": "2 Ag at 2.02", "height_over_the_clean_slab's_outermost_atom_A": 1.28, "most_displaced_atom_of_the_slab": "Ag, by 0.20 Å", "adatom's_Bader_charge_e": -0.9, "adatom's_Hirshfeld_moment_muB": 0.0, "change_in_the_work_function_eV": 0.43, "adatom's_rough_share_of_the_motion_along_the_path": 0.93, "atoms_around_the_adatom_A": "O 0.00 0.00 0.00; Ag -1.62 0.00 -1.20; Ag 1.62 0.00 -1.20; Ag 0.00 2.00 -2.58; Ag 0.00 -2.00 -2.58; Ag -1.45 0.00 -4.07; Ag 1.45 0.00 -4.07"}, "other site 1": {"energy_over_the_lowest_site_eV": 0.092, "place": "a long bridge, in the trough", "nearest_neighbours_A": "2 Ag at 2.18, 2 Ag at 2.29", "height_over_the_clean_slab's_outermost_atom_A": 0.41, "most_displaced_atom_of_the_slab": "Ag, by 0.12 Å", "adatom's_Bader_charge_e": -0.99, "adatom's_Hirshfeld_moment_muB": 0.0, "change_in_the_work_function_eV": 0.12, "atoms_around_the_adatom_A": "O 0.00 0.00 0.00; Ag 0.00 2.15 -0.36; Ag 0.00 -2.15 -0.35; Ag 1.48 0.00 -1.74; Ag -1.48 0.00 -1.74; Ag 2.91 2.08 -0.41; Ag 2.91 -2.08 -0.41; Ag -2.91 -2.08 -0.41; Ag -2.92 2.08 -0.41; Ag 0.00 2.04 -3.21; Ag 0.00 -2.05 -3.21"}}, "clean_surface": {"work_function_eV": {"r²SCAN+rVV10": 4.19, "PBEsol": 4.29, "RPBE": 3.98}, "top_layer's_d_band_centre_from_the_Fermi_level_eV": {"r²SCAN+rVV10": {"Ag": -4.32}}}, "free_atom": {"moment_muB": {"r²SCAN+rVV10": 2.0, "PBEsol": 2.0, "RPBE": 2.0}}, "run_times": ["r²SCAN+rVV10 relaxation of a bulk metal in the DFT code (1 atoms): 8 s on 8 vCPUs (AMD EPYC).", "r²SCAN+rVV10 relaxation of a clean slab (84 atoms): 518 s on 16 vCPUs (AMD EPYC).", "search for sites and paths on the learned potential PET-MAD-S v1.6.0 (85 atoms): 199 s on 8 vCPUs (AMD EPYC).", "r²SCAN+rVV10 single points that steer the search in the DFT code, 2 runs (85 atoms): 14 to 23 s each on one H100.", "search for sites and paths on the learned potential PET-MAD-S v1.6.0, corrected to the DFT points so far, 2 runs (85 atoms): 306 to 438 s each on 8 vCPUs (AMD EPYC).", "r²SCAN+rVV10 points that settle a minimum, and its search for lower states, in the DFT code, 2 runs (85 atoms): 52 to 57 s each on one H100.", "r²SCAN+rVV10 points that settle a saddle, and its search for lower states, in the DFT code, 2 runs (85 atoms): 61 to 77 s each on one H100.", "r²SCAN+rVV10 single point of a clean slab, with the search for lower states, in the DFT code (84 atoms): 41 s on one H100.", "r²SCAN+rVV10 states of a free atom in the DFT code (1 atoms): 51 s on 8 vCPUs (AMD EPYC).", "r²SCAN+rVV10 single points for the adatom's vibrations in the DFT code, 3 runs (85 atoms): 29 to 32 s each on one H100.", "PBEsol relaxation of a bulk metal in the DFT code (1 atoms): 8 s on 8 vCPUs (AMD EPYC).", "PBEsol relaxation of a clean slab, 2 runs (84 atoms): 24 to 316 s each on 16 vCPUs (AMD EPYC).", "PBEsol single point of a clean slab, with the search for lower states, in the DFT code (84 atoms): 29 s on one H100.", "PBEsol states of a free atom in the DFT code (1 atoms): 16 s on 8 vCPUs (AMD EPYC).", "PBEsol points that settle a minimum, and its search for lower states, in the DFT code, 2 runs (85 atoms): 35 to 46 s each on one H100.", "PBEsol points that settle a saddle, and its search for lower states, in the DFT code, 2 runs (85 atoms): 35 to 41 s each on one H100.", "RPBE relaxation of a bulk metal in the DFT code (1 atoms): 8 s on 8 vCPUs (AMD EPYC).", "RPBE relaxation of a clean slab, 2 runs (84 atoms): 24 to 328 s each on 16 vCPUs (AMD EPYC).", "RPBE single point of a clean slab, with the search for lower states, in the DFT code (84 atoms): 26 s on one H100.", "RPBE states of a free atom in the DFT code (1 atoms): 16 s on 8 vCPUs (AMD EPYC).", "RPBE points that settle a minimum, and its search for lower states, in the DFT code, 2 runs (85 atoms): 33 to 36 s each on one H100.", "RPBE points that settle a saddle, and its search for lower states, in the DFT code, 2 runs (85 atoms): 36 to 37 s each on one H100."]}